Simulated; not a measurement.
{"series": "AlH2* + NiCl2* → AlH2Cl* + NiCl*, on the clean faces of conductors", "what_changes": "the face", "about": "These values are gathered from the members' own records, and the series may have further members that aren't given here. A pair of members is compared in the methods that have both. The methods disagree on it if two put it in opposite orders, each by more than any stated margin, and it's otherwise too close to tell if one is within that margin. Signs are counted likewise. A percentage is null where the mean size is within the margin. Agreement between methods doesn't show that they're right.", "quantities": [{"quantity": "the reaction's energy, in eV", "methods_and_checks": ["Plane-wave PAW DFT. rev-vdW-DF2 made the structures and vibrations, from starts that learned potentials proposed, and r²SCAN+rVV10, optB88-vdW and RPBE are single points on those structures. optB88-vdW is close kin to rev-vdW-DF2, so their agreement shows little, and RPBE has no dispersion, so it binds large fragments too weakly. A star marks what is adsorbed. Each fragment is alone in its cell on a clean face, where a film that grows is crowded and rough. Energies are electronic, with no zero-point energy unless they say so. Against 9 binding energies of H, O and small molecules on Ru, Rh and Ir, derived from measurements, the mean absolute error was 0.33 eV (29% of the mean size) in rev-vdW-DF2, 0.49 (43%) in r²SCAN+rVV10, 0.33 (29%) in optB88-vdW and 0.29 (25%) in RPBE. In rev-vdW-DF2, all of them were too strong. RPBE's error is mostly that of NH₃ and two alkanes, which it binds too weakly or not at all. In rev-vdW-DF2, 7 differences between them of over 0.2 eV (0.61 on average) were 25% off, and 100% had the right sign. So rev-vdW-DF2 missed our pass mark (0.2 eV and 25%, with differences under 50% off and 85% right in sign). Trends between faces are barely tested. No measured case had a halogen, a precursor or a large ligand, or was on Mo or a compound. In all 26 whole reactions that were checked against tabulated enthalpies (of metal halides, carbonyls and RuO₄), all four methods put the way from the gaseous precursor to the film too far uphill, by a mean 1.6 to 1.9 eV a molecule (47% to 57% of the mean size). Their spread doesn't show this error, and how it's shared among the steps is unknown."], "members": [{"member": "NiAl(100)", "rev-vdW-DF2": 0.04, "r²SCAN+rVV10": 0.09, "optB88-vdW": 0.03, "RPBE": -0.1}, {"member": "NiAl(110)", "rev-vdW-DF2": -0.34, "r²SCAN+rVV10": -0.36, "optB88-vdW": -0.37, "RPBE": -0.43}, {"member": "Ni₂Al₃(10-11)", "rev-vdW-DF2": -0.13, "r²SCAN+rVV10": 0.01, "optB88-vdW": -0.2, "RPBE": -0.19}], "agreement": {"margin": 0.05, "all methods but RPBE": {"on_each_member's_sign": {"agree": 1, "disagree": 0, "too_close_to_tell": 2}, "on_each_pair's_order": {"agree": 3, "disagree": 0}}, "all methods": {"on_each_member's_sign": {"agree": 1, "disagree": 1, "too_close_to_tell": 1}, "on_each_pair's_order": {"agree": 3, "disagree": 0}}, "r²SCAN+rVV10 against rev-vdW-DF2": {"on_each_member's_sign": {"agree": 1, "disagree": 0, "too_close_to_tell": 2}, "on_each_pair's_order": {"agree": 3, "disagree": 0}, "mean_difference": 0.0567, "mean_absolute_difference_as_percent_of_the_mean_size": 41.2, "mean_absolute_difference_in_changes_between_members_as_percent_of_their_mean_size": 42.1}, "optB88-vdW against rev-vdW-DF2": {"on_each_member's_sign": {"agree": 2, "disagree": 0, "too_close_to_tell": 1}, "on_each_pair's_order": {"agree": 3, "disagree": 0}, "mean_difference": -0.0367, "mean_absolute_difference_as_percent_of_the_mean_size": 21.6, "mean_absolute_difference_in_changes_between_members_as_percent_of_their_mean_size": 15.8}, "RPBE against rev-vdW-DF2": {"on_each_member's_sign": {"agree": 2, "disagree": 0, "too_close_to_tell": 1}, "on_each_pair's_order": {"agree": 3, "disagree": 0}, "mean_difference": -0.0967, "mean_absolute_difference_as_percent_of_the_mean_size": 56.9, "mean_absolute_difference_in_changes_between_members_as_percent_of_their_mean_size": 21.1}}}, {"quantity": "the barrier, as the rise from the reactants to the highest of them, the top and the products, in eV", "methods_and_checks": ["Plane-wave PAW DFT. rev-vdW-DF2 made the structures and vibrations, from starts that learned potentials proposed, and r²SCAN+rVV10, optB88-vdW and RPBE are single points on those structures. optB88-vdW is close kin to rev-vdW-DF2, so their agreement shows little, and RPBE has no dispersion, so it binds large fragments too weakly. A star marks what is adsorbed. Each fragment is alone in its cell on a clean face, where a film that grows is crowded and rough. Energies are electronic, with no zero-point energy unless they say so. Against 15 barriers of small molecules on Ru, Rh, Ir and NiAl, derived from measurements (three are those of functionals that match molecular beams, one of them RPBE), the mean absolute error was 0.41 eV (46% of the mean size) in rev-vdW-DF2, 0.50 (55%) in r²SCAN+rVV10, 0.35 (39%) in optB88-vdW and 0.16 (18%) in RPBE. On average rev-vdW-DF2 put the 7 from the gas 0.56 eV (77%) too low, the 5 splittings on the surface 0.29 eV (31%) too low and the 3 recombinations 0.28 eV (22%) too high. In rev-vdW-DF2, 29 differences between them of over 0.2 eV (0.87 on average) were 58% off, and 86% had the right sign. So rev-vdW-DF2 missed our pass mark (0.2 eV and 25%, with differences under 50% off and 85% right in sign). RPBE met it. Trends between faces are barely tested. No measured case had a halogen, a precursor or a large ligand, or was on Mo or a silicide. In all 26 whole reactions that were checked against tabulated enthalpies (of metal halides, carbonyls and RuO₄), all four methods put the way from the gaseous precursor to the film too far uphill, by a mean 1.6 to 1.9 eV a molecule (47% to 57% of the mean size). Their spread doesn't show this error, and how it's shared among the steps is unknown."], "members": [{"member": "NiAl(100)", "note": "The minimum just after the top lies 0.29 eV below the products apart, so the way back from there is that much higher.", "rev-vdW-DF2": 0.38, "r²SCAN+rVV10": 0.33, "optB88-vdW": 0.46, "RPBE": 0.54}, {"member": "NiAl(110)", "rev-vdW-DF2": 0.13, "r²SCAN+rVV10": 0.16, "optB88-vdW": 0.15, "RPBE": 0.21}, {"member": "Ni₂Al₃(10-11)", "rev-vdW-DF2": 0.73, "r²SCAN+rVV10": 0.83, "optB88-vdW": 0.69, "RPBE": 0.82}], "agreement": {"margin": 0.05, "all methods but RPBE": {"on_each_member's_sign": {"agree": 3, "disagree": 0}, "on_each_pair's_order": {"agree": 3, "disagree": 0}}, "all methods": {"on_each_member's_sign": {"agree": 3, "disagree": 0}, "on_each_pair's_order": {"agree": 3, "disagree": 0}}, "r²SCAN+rVV10 against rev-vdW-DF2": {"on_each_member's_sign": {"agree": 3, "disagree": 0}, "on_each_pair's_order": {"agree": 3, "disagree": 0}, "mean_difference": 0.0267, "mean_absolute_difference_as_percent_of_the_mean_size": 14.5, "mean_absolute_difference_in_changes_between_members_as_percent_of_their_mean_size": 25.0}, "optB88-vdW against rev-vdW-DF2": {"on_each_member's_sign": {"agree": 3, "disagree": 0}, "on_each_pair's_order": {"agree": 3, "disagree": 0}, "mean_difference": 0.02, "mean_absolute_difference_as_percent_of_the_mean_size": 11.3, "mean_absolute_difference_in_changes_between_members_as_percent_of_their_mean_size": 20.0}, "RPBE against rev-vdW-DF2": {"on_each_member's_sign": {"agree": 3, "disagree": 0}, "on_each_pair's_order": {"agree": 3, "disagree": 0}, "mean_difference": 0.11, "mean_absolute_difference_as_percent_of_the_mean_size": 26.6, "mean_absolute_difference_in_changes_between_members_as_percent_of_their_mean_size": 13.3}}}]}